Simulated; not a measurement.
{"material": "amorphous SiO₂/largely crystalline HfO₂ with an oxide layer of 75% Ga and 25% Ba", "family": "dipole layers between amorphous silica and largely crystalline hafnia", "design": {"dopant": "Ga", "codopant": "Ba", "share": 25}, "added_cations_1e14_per_cm2": {"Ba": 1.81, "Ga": 5.44}, "method": "Learned potentials made this structure. NEP89 quenched the two films, and PET-MAD relaxed them, and then, with every mass set to 25 u, melted the middle of the stack at 5000 K, held it at 3200 K for 4.5 ps, cooled it to 1400 K in 9 ps and then to 100 K, and relaxed it. r²SCAN at 500 eV (PAW, Γ point, dipole correction) then relaxed it for up to 12 steps, towards 0.12 eV/Å. Atoms tagged 0 stayed where the potentials put them, and those tagged 2 moved as one body. The undoped stacks' and crystalline oxides' values were calculated beforehand in the DFT code, with the same PAW files. A threshold shift is the vacuum step of a blank, which is the same stack with a layer of HfO₂, less this stack's.", "check_against_measurements": "This method missed its check: for six elements, differences between mean shifts were 0.32 V off, where 0.25 was allowed and predicting no change gives 0.44. That supports a large change's direction, and not its size. The other quantities are unchecked. No measured shift was compared for Ba. No measured shift was compared for Ga.", "limits": "There is no silicon channel, gate metal or fixed charge, and the layer was put at the interface by hand. The potentials have no explicit long-range electrostatics. PET-MAD's energies favour large dipoles more than r²SCAN's do, so it probably exaggerates differences between layers. The slab's free faces can set its gap. The melt's height is fixed by an assumed volume for each oxide, which the added thickness mostly repeats.", "note": "This is one small glass. Its step scatters from glass to glass by 0.6 to 1.2 V, depending on the layer, so only the mean of many is a prediction. A state's shares are as the DFT code divides it among the atoms, and another division would give other shares.", "zero_of_the_shifts": "The blank only adds HfO₂ to HfO₂, which should shift nothing, yet its vacuum step lies 0.26 ± 0.05 V from that of the stack with no layer, for an unknown cause. So the zero of these shifts is unsure by about that much, and those from the blank were mostly more negative than the measured ones.", "threshold_shift_of_all_cells_V": {"mean": -0.39, "standard_error": 0.079, "cells": 128, "mean_from_the_stack_with_no_layer": -0.126}, "r2SCAN": {"vacuum_step_hafnia_less_silica_eV": -0.944, "slab_gap_eV": 3.419, "highest_filled_state_shares": {"O": 0.94, "Si": 0.0, "Hf": 0.06, "Ba": 0.0, "Ga": 0.0}, "lowest_empty_state_shares": {"O": 0.57, "Si": 0.03, "Hf": 0.13, "Ba": 0.02, "Ga": 0.24}, "threshold_shift_V": -0.346, "largest_force_left_eV_per_angstrom": 0.098, "dopants": {"Ba": {"effective_coordination_number": 5.45, "oxygen_bond_angstrom": 2.675, "share_of_its_oxygens_on_Si": 0.56, "share_of_its_oxygens_on_Hf": 0.33}, "Ga": {"effective_coordination_number": 3.85, "oxygen_bond_angstrom": 1.854, "share_of_its_oxygens_on_Si": 0.41, "share_of_its_oxygens_on_Hf": 0.41}}, "Si_O_Si_bridges": 42, "oxygens_on_one_Si": 12, "O_O_bonds": 0}, "structure_from_the_learned_potentials": {"cell_angstrom": [10.5, 10.5, 29.0], "elements": "O O O Si O Si Si Si Si O O O Si O O Si O O Si O Si O O Si O Si O Si O Si O O O O O Si O O Si O Si O O O O O O Si O O O O O O O Si O Si Si Si Si O Si O O O O O Si O O O O Hf O Hf Hf O O O O O O O O O Hf Hf O O O Hf O Hf O O O O Hf O Hf O O O Hf O Hf Hf O O O O Hf Hf Hf O Hf Hf O Hf O O O Hf Hf Hf O O O Hf O Hf O O O O O O O O Hf O O O O Ba O Ga O Ga O O Ba O Ga O Ga O Ga Ga O O O", "tags": "1010011110010111110000110000100011111101010100100001000111101011010101002212212212222111212111222221221121112122122111121111221212211121211112221111111111111111111", "positions_angstrom": [[4.956, 4.17, 11.556], [8.64, 5.703, 7.757], [2.332, 9.862, 9.232], [5.654, 4.928, 6.947], [6.681, 10.021, 9.056], [5.943, 0.903, 9.37], [7.801, 5.278, 14.066], [4.143, 5.575, 11.284], [1.651, 4.829, 9.477], [6.353, 4.644, 8.393], [8.553, 8.902, 7.638], [0.669, 1.959, 12.543], [1.719, 0.686, 8.738], [8.191, 6.732, 14.59], [7.275, 6.503, 11.96], [7.839, 1.916, 11.583], [4.774, 0.488, 10.482], [9.255, 2.367, 10.946], [2.967, 1.622, 6.169], [2.766, 3.223, 5.858], [8.082, 9.222, 9.136], [2.188, 3.916, 8.226], [7.485, 7.804, 9.777], [0.36, 2.45, 11.004], [8.873, 7.211, 5.61], [7.969, 4.474, 8.604], [9.904, 9.843, 5.598], [2.728, 4.519, 6.811], [9.816, 6.674, 11.381], [0.227, 0.651, 6.139], [0.451, 7.987, 6.979], [4.494, 1.259, 5.675], [8.754, 4.739, 12.842], [9.285, 9.69, 10.071], [8.316, 4.729, 10.168], [2.57, 8.358, 9.636], [1.21, 1.553, 9.988], [6.007, 8.896, 11.723], [8.563, 2.838, 6.216], [4.516, 2.965, 13.892], [8.208, 5.837, 6.186], [6.974, 1.78, 10.237], [2.876, 1.287, 7.763], [6.895, 2.789, 12.557], [8.455, 3.114, 7.83], [5.592, 3.574, 6.082], [3.451, 5.928, 12.676], [9.53, 8.482, 6.425], [0.432, 0.506, 7.754], [6.58, 5.996, 6.139], [1.726, 0.815, 5.476], [2.981, 5.376, 10.18], [4.114, 5.325, 7.073], [0.811, 6.047, 8.765], [7.326, 1.817, 5.8], [6.442, 7.503, 10.981], [8.245, 0.741, 12.686], [5.612, 3.678, 12.937], [4.59, 9.719, 11.55], [1.43, 6.865, 7.513], [7.671, 3.267, 16.359], [1.761, 5.754, 6.362], [8.605, 5.673, 11.478], [0.831, 3.986, 10.642], [8.563, 4.352, 5.53], [5.197, 6.572, 10.555], [5.712, 1.647, 7.914], [3.72, 8.579, 10.772], [5.797, 2.002, 6.343], [8.836, 2.832, 17.347], [2.737, 7.598, 8.144], [9.898, 2.016, 5.835], [8.522, 3.071, 21.71], [9.996, 10.07, 23.095], [3.761, 1.246, 16.003], [9.997, 3.07, 23.095], [2.158, 8.32, 21.992], [9.977, 8.466, 19.534], [0.791, 4.818, 23.462], [3.271, 6.57, 21.707], [1.776, 5.012, 19.625], [5.992, 6.572, 21.513], [8.85, 1.321, 23.523], [3.599, 4.82, 23.521], [8.52, 6.573, 21.711], [4.537, 4.902, 19.609], [5.693, 3.25, 19.458], [3.302, 8.268, 18.076], [0.791, 8.321, 23.465], [7.476, 10.19, 18.058], [5.991, 10.07, 21.514], [5.959, 9.974, 19.445], [7.266, 8.227, 19.836], [0.631, 6.695, 19.344], [0.745, 3.069, 21.507], [6.04, 1.32, 23.47], [3.274, 3.07, 21.706], [8.851, 8.322, 23.524], [4.745, 3.069, 23.097], [4.441, 6.543, 17.788], [7.409, 1.321, 21.999], [3.598, 1.321, 23.52], [3.916, 10.065, 13.003], [4.765, 9.91, 17.765], [7.41, 4.821, 21.997], [2.096, 9.942, 17.748], [5.893, 6.586, 19.327], [0.754, 10.157, 19.418], [0.742, 10.069, 21.508], [7.204, 1.557, 19.836], [0.743, 6.571, 21.508], [8.852, 4.823, 23.522], [8.618, 8.463, 18.08], [7.407, 8.322, 22.0], [2.16, 4.818, 21.992], [3.273, 4.38, 16.074], [3.132, 5.025, 18.093], [4.666, 3.027, 15.916], [7.03, 4.831, 19.772], [4.742, 10.07, 23.098], [7.01, 2.158, 15.361], [6.484, 9.85, 15.03], [1.882, 6.756, 17.715], [9.662, 6.402, 15.925], [2.159, 1.32, 21.991], [9.996, 6.571, 23.094], [1.995, 8.289, 19.794], [6.04, 4.819, 23.467], [0.686, 5.984, 14.914], [4.743, 6.569, 23.097], [5.995, 3.069, 21.513], [8.711, 1.288, 18.559], [1.605, 10.113, 14.865], [4.848, 1.219, 19.563], [3.598, 8.32, 23.519], [3.922, 2.997, 18.035], [0.791, 1.321, 23.462], [10.005, 10.376, 17.679], [9.716, 8.376, 16.221], [2.173, 1.107, 19.751], [3.422, 1.013, 18.2], [3.27, 10.07, 21.707], [8.519, 10.071, 21.71], [6.039, 8.32, 23.472], [6.784, 7.649, 17.387], [1.976, 7.829, 13.363], [9.533, 6.42, 18.008], [0.168, 9.983, 15.971], [4.693, 8.289, 19.625], [7.667, 0.581, 14.556], [1.365, 7.88, 10.555], [9.524, 0.534, 14.887], [1.926, 4.104, 13.762], [0.018, 9.299, 12.608], [3.476, 10.225, 14.876], [6.29, 3.594, 17.226], [5.781, 8.819, 16.307], [3.974, 8.623, 15.774], [10.188, 0.462, 13.123], [10.193, 8.426, 11.034], [10.006, 1.146, 19.9], [8.35, 4.485, 15.483], [6.246, 4.822, 13.958]]}, "structure_after_r2SCAN": {"cell_angstrom": [10.5, 10.5, 29.0], "elements": "O O O Si O Si Si Si Si O O O Si O O Si O O Si O Si O O Si O Si O Si O Si O O O O O Si O O Si O Si O O O O O O Si O O O O O O O Si O Si Si Si Si O Si O O O O O Si O O O O Hf O Hf Hf O O O O O O O O O Hf Hf O O O Hf O Hf O O O O Hf O Hf O O O Hf O Hf Hf O O O O Hf Hf Hf O Hf Hf O Hf O O O Hf Hf Hf O O O Hf O Hf O O O O O O O O Hf O O O O Ba O Ga O Ga O O Ba O Ga O Ga O Ga Ga O O O", "tags": "1010011110010111110000110000100011111101010100100001000111101011010101002212212212222111212111222221221121112122122111121111221212211121211112221111111111111111111", "positions_angstrom": [[5.23, 4.226, 11.415], [8.64, 5.703, 7.757], [2.057, 9.793, 9.309], [5.654, 4.928, 6.947], [6.681, 10.021, 9.056], [6.047, 0.957, 9.344], [8.024, 5.388, 13.948], [4.278, 5.548, 11.197], [1.741, 4.887, 9.464], [6.353, 4.644, 8.393], [8.553, 8.902, 7.638], [0.88, 2.077, 12.474], [1.719, 0.686, 8.738], [8.358, 6.858, 14.454], [7.322, 6.497, 11.919], [8.083, 1.942, 11.429], [4.91, 0.652, 10.49], [9.47, 2.438, 10.795], [2.967, 1.622, 6.169], [2.766, 3.223, 5.858], [8.082, 9.222, 9.136], [2.188, 3.916, 8.226], [7.506, 7.782, 9.708], [0.553, 2.572, 10.958], [8.873, 7.211, 5.61], [7.969, 4.474, 8.604], [9.904, 9.843, 5.598], [2.728, 4.519, 6.811], [9.82, 6.771, 11.167], [0.227, 0.651, 6.139], [0.451, 7.987, 6.979], [4.494, 1.259, 5.675], [8.937, 4.828, 12.717], [9.32, 9.658, 10.06], [8.338, 4.71, 10.148], [2.648, 8.355, 9.632], [1.387, 1.672, 9.946], [6.15, 8.945, 11.659], [8.563, 2.838, 6.216], [4.81, 2.936, 13.718], [8.208, 5.837, 6.186], [7.202, 1.776, 10.104], [2.876, 1.287, 7.763], [7.16, 2.818, 12.402], [8.455, 3.114, 7.83], [5.592, 3.574, 6.082], [3.6, 5.828, 12.608], [9.53, 8.482, 6.425], [0.432, 0.506, 7.754], [6.58, 5.996, 6.139], [1.726, 0.815, 5.476], [3.148, 5.354, 10.066], [4.114, 5.325, 7.073], [0.811, 6.047, 8.765], [7.326, 1.817, 5.8], [6.513, 7.526, 10.946], [8.553, 0.777, 12.511], [5.873, 3.692, 12.782], [4.772, 9.819, 11.465], [1.43, 6.865, 7.513], [8.278, 3.324, 16.128], [1.761, 5.754, 6.362], [8.676, 5.732, 11.368], [0.969, 4.114, 10.679], [8.563, 4.352, 5.53], [5.233, 6.661, 10.521], [5.712, 1.647, 7.914], [3.889, 8.762, 10.596], [5.797, 2.002, 6.343], [9.578, 2.88, 16.925], [2.737, 7.598, 8.144], [9.898, 2.016, 5.835], [9.388, 3.249, 21.453], [10.862, 10.248, 22.838], [4.386, 1.383, 15.831], [10.864, 3.248, 22.838], [3.025, 8.498, 21.734], [10.797, 8.626, 19.316], [1.658, 4.996, 23.205], [4.138, 6.748, 21.45], [2.562, 5.176, 19.399], [6.859, 6.75, 21.256], [9.717, 1.499, 23.266], [4.466, 4.998, 23.264], [9.386, 6.751, 21.454], [5.337, 5.067, 19.38], [6.482, 3.41, 19.23], [4.068, 8.415, 17.858], [1.657, 8.499, 23.208], [8.257, 10.363, 17.823], [6.858, 10.248, 21.257], [6.75, 10.131, 19.197], [8.088, 8.398, 19.589], [1.412, 6.852, 19.105], [1.611, 3.247, 21.25], [6.906, 1.498, 23.213], [4.14, 3.248, 21.449], [9.717, 8.5, 23.266], [5.612, 3.247, 22.84], [5.228, 6.694, 17.548], [8.275, 1.499, 21.742], [4.464, 1.499, 23.263], [4.179, 10.145, 12.928], [5.556, 10.054, 17.526], [8.276, 4.999, 21.74], [2.9, 10.111, 17.564], [6.69, 6.729, 19.081], [1.567, 10.323, 19.178], [1.609, 10.247, 21.251], [8.049, 1.753, 19.583], [1.609, 6.749, 21.251], [9.718, 5.001, 23.265], [9.389, 8.633, 17.914], [8.273, 8.5, 21.743], [3.027, 4.996, 21.734], [3.89, 4.54, 15.885], [3.899, 5.192, 17.881], [5.284, 3.188, 15.694], [7.848, 4.999, 19.502], [5.609, 10.248, 22.841], [7.516, 2.261, 15.151], [6.904, 9.926, 14.766], [2.65, 6.915, 17.49], [9.955, 6.534, 15.72], [3.026, 1.498, 21.734], [10.862, 6.749, 22.837], [2.801, 8.435, 19.562], [6.906, 4.997, 23.21], [0.955, 6.048, 14.723], [5.609, 6.747, 22.84], [6.861, 3.247, 21.256], [9.504, 1.45, 18.295], [2.14, 10.228, 14.743], [5.682, 1.389, 19.32], [4.464, 8.498, 23.262], [4.653, 3.159, 17.807], [1.657, 1.499, 23.205], [10.753, 10.447, 17.456], [10.182, 8.507, 15.897], [2.994, 1.27, 19.543], [4.22, 1.17, 17.996], [4.137, 10.248, 21.45], [9.386, 10.249, 21.454], [6.905, 8.498, 23.215], [7.554, 7.774, 17.157], [2.348, 7.89, 13.34], [10.248, 6.604, 17.779], [0.636, 10.093, 15.69], [5.511, 8.446, 19.387], [8.086, 0.659, 14.381], [1.598, 7.726, 10.652], [9.94, 0.64, 14.696], [2.229, 4.034, 13.845], [0.373, 9.364, 12.463], [4.002, 10.324, 14.805], [6.984, 3.679, 17.067], [6.428, 8.842, 16.089], [4.566, 8.71, 15.651], [10.481, 0.522, 12.907], [10.41, 8.456, 10.943], [10.849, 1.35, 19.584], [8.764, 4.624, 15.279], [6.5, 4.758, 13.936]]}, "run_times": ["melt and quench of 2 cells with the learned potential PET-MAD, 64 runs (163 atoms): 2,168 to 7,586 s each on 4 vCPUs (AMD EPYC, Intel Xeon).", "r²SCAN relaxation, 128 runs (163 atoms): 116 to 710 s each on 16 vCPUs (AMD EPYC, Intel Xeon).", "HSE06 single point, 4 runs (163 atoms): 454 to 679 s each on 16 vCPUs (AMD EPYC)."]}